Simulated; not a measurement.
{"formula": "Ca2PtCu3Sn4", "space_group": "P-4m2", "property": "orbital make-up of the electronic states", "method": {"name": "r²SCAN, with Löwdin's projections of the states", "program": "our DFT code", "known_error": "In our tests on 61 crystals, our DFT code and VASP agreed within 0.05 eV on a centre and 1 point on a share nine times in ten, but another choice of orbitals often changes a share by 10 to 60% of itself, and typically moves a centre by 0.1 eV, or by 0.3 for an early metal's d and 0.7 for a metal's p."}, "notes": ["Our DFT code projects the states on free atoms' orbitals, made orthogonal by Löwdin's method, and our own script averages over energy, so counts and shares are approximate.", "A shell's centre is the mean energy of the middle 80% of its filled states, over all its element's atoms, and its marks are the means around their 10% and 90% points. Its count includes its share of the bonds, so a formally empty shell has one too.", "Energies are from the Fermi level, and states are counted down to −12 eV, or −17 for Sn 5s and Sn 5p. A shell may have gaps between its marks, so its centre is a mean and needn't be a level. Weight in a distant band can pull a mark far out, and the centre too.", "Densities of states are of both spins, and are converged to about 5%, except beside narrow peaks and in dips. Those at the Fermi level are averaged over about 0.1 eV, so beside a steep edge they take in its tail.", "The rest of the states lies in shells that aren't named, such as most elements' outer s, or in no orbital, as between the atoms. Most metals' empty p shells aren't projected on, so their neighbours' counts and shares take in part of that weight.", "The empty d shell of Ca is projected on for the shares, and not for the counts.", "The d shell of Ca is wide enough to take in part of the neighbours' states, so its weight at the Fermi level can be too high.", "These states are calculated without spin–orbit coupling, which would split Pt 5d and Sn 5p."], "values": {"filled_shells": {"Pt 5d": {"electrons_per_atom": 9.2, "centre_eV": -3.47, "lower_mark_eV": -4.9, "upper_mark_eV": -1.7}, "Cu 3d": {"electrons_per_atom": 9.8, "centre_eV": -3.35, "lower_mark_eV": -4.1, "upper_mark_eV": -2.5}, "Sn 5s": {"electrons_per_atom": 1.6, "centre_eV": -7.61, "lower_mark_eV": -9.9, "upper_mark_eV": -2.2}, "Sn 5p": {"electrons_per_atom": 3.3, "centre_eV": -3.03, "lower_mark_eV": -6.1, "upper_mark_eV": -0.6}}, "states_at_the_fermi_level_per_eV_per_atom": 0.42, "mean_states_per_eV_per_atom_in_ranges_from_the_fermi_level": {"−1.5 to 0 eV": 0.45, "−0.3 to 0 eV": 0.41, "0 to 0.3 eV": 0.39, "0 to 1.5 eV": 0.32}, "shares_at_the_fermi_level_percent": {"Sn 5p": 47, "Ca 3d": 17, "Pt 5d": 9, "Cu 3d": 8, "Sn 5s": 7, "the rest": 12}, "states_at_the_fermi_level_per_eV_per_atom_of_its_element": {"Ca 3d": 0.36, "Pt 5d": 0.37, "Cu 3d": 0.11, "Sn 5s": 0.074, "Sn 5p": 0.49}}, "structure": {"cell": {"a": 4.482, "c": 10.668}, "sites": [["Ca", "2g", 0, 0.5, 0.2384], ["Pt", "1a", 0, 0, 0], ["Cu", "1b", 0.5, 0.5, 0], ["Cu", "2g", 0, 0.5, 0.6336], ["Sn", "1c", 0.5, 0.5, 0.5], ["Sn", "1d", 0, 0, 0.5], ["Sn", "2g", 0, 0.5, 0.8701]], "relaxed_in": "r²SCAN", "starting_structure": "a calculated one from the Alexandria database"}, "ground_state": {"method": "r²SCAN", "program": "our DFT code", "energy_above_hull_meV_per_atom": 62, "magnetic_order": "none"}, "notes_on_the_results": {"notes": ["Within 1.5 eV of the Fermi level the density of states, per eV and atom and averaged over about 0.1 eV, is highest (0.52) at the lower end of that range. Within 1.5 eV of the Fermi level it is lowest (0.21) at +1.30 eV."]}, "run_times": {"this_property": ["Our DFT code, r²SCAN single point with density of states, 2 runs (10 atoms, 256 k-points, 1,350-point k-mesh for the density of states): 29 to 31 s each on 16 vCPUs (AMD EPYC).", "Of these, the runs added for the analysis of the shells (methods run: r²SCAN) used 8.3 vCPU-minutes.", "Of these, the runs added for the analysis of the Fermi level (methods run: r²SCAN) used 7.7 vCPU-minutes.", "A calculation may also rest on runs that weren't added for it."]}}